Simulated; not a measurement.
{"formula": "LiAsF6", "space_group": "R-3", "property": "doping limits", "method": {"name": "r²SCAN supercells of the charged native defects, at one k-point, corrected for their size, and set against HSE06's band edges", "program": "VASP 6.6.1, with our DFT code for the band edges and the permittivity, and pydefect 0.10.1 for the correction", "known_error": "Where two crystals' limits differed by 0.75 eV or more, the one with the lower value had reached the higher measured carrier density in 26 of 26 p-type pairs, mostly against three oxides, and 36 of 47 n-type ones, and in wide gaps the limits can be too hopeful by 0.7 eV or more."}, "notes": ["The limits are from vacancies of Li, As and F; the vacancy of a whole AsF₆ ion; interstitial Li, As and F; the antisites F on Li, F on As, Li on F, As on F, As on Li and Li on As. Net charges are in brackets, with any spin. With its electrons paired, each is taken at its usual charges, or, if it has none, at growing charges of both signs, up to one that is too great for it, and beyond 4 only as far as its ions' full charges lead. Unpaired electrons are tried where one of those states has a level for them. A listed state needn't be the defect's stable one anywhere in the gap, and at a high charge may include carriers that the host traps beside it. No molecular ion was calculated as an interstitial. The supercell has 64 atoms, and its images lie 9.9 Å apart. There, at one mean-value k-point, away from Γ, VASP relaxed 94 defect structures with PBEsol, and then, with r²SCAN, each defect's best at each charge that it held. A relaxation stops, often at its first step in the second functional, once it is predicted to gain under 4 meV more in the first or 8 meV in the second, and that gain is counted. One that runs out of steps may have up to 50 meV left. The size correction (after Kumagai and Oba) uses a static permittivity of 4.9 to 5.4 by axis.", "A limit is the Fermi level at which the first of these native defects costs nothing, and says nothing of whether a dopant dissolves or is shallow. The growth may be as rich in F as the element is at 0 K, and isn't limited by the hot gas.", "The remaining notes are on the crystal's structure and ground state.", "The gap of a halide in r²SCAN is typically 25 to 35% too narrow, by our tests."], "caution": "Some of these results are doubtful; see the notes after them.", "structure": {"cell": {"a": 4.943, "c": 13.069}, "sites": [["Li", "3a", 0, 0, 0], ["As", "3b", 0, 0, 0.5], ["F", "18f", 0.0289, 0.4009, 0.2435]], "relaxed_in": "r²SCAN", "starting_structure": "a calculated one from the Materials Project"}, "values": {"host_band_gap_eV": 8.38, "p_type_limit_above_valence_band_eV": 0.76, "n_type_limit_below_conduction_band_eV": 1.91, "growth_for_these_limits": "the best for each doping", "are_only_lower_bounds": true}, "ground_state": {"method": "r²SCAN", "program": "our DFT code", "energy_above_hull_meV_per_atom": 0, "magnetic_order": "none"}, "repeats": [{"of": "the study of doping limits", "report": ["With r²SCAN, our DFT code recomputed the defects that set a limit in VASP, or come within 0.15 eV of that, on VASP's structures, with its own PAW files and elemental energies. The conditions of growth, the permittivity and HSE06's shift of the band edges weren't recomputed. Our DFT code's orbitals weren't examined, so VASP's runs decide which states count, and which of them move with a band edge. VASP's values are in brackets. Counted from its band edge into the gap, the p-type limit is 0.75 eV (0.76) and the n-type limit is 2.00 eV (1.91).", "The repeat doesn't remove any doubt that the notes give."], "run_times": {"this_calculation": ["pydefect, finite-size charge corrections, 3 runs: 2 to 3 s each on 4 vCPUs (AMD EPYC), summing to 7 s.", "Our DFT code, r²SCAN single point, 3 runs (1 k-point): from 17 s (63 atoms, charged cell) to 26 s (64 atoms) on 4 vCPUs (Intel Xeon), summing to 68 s.", "Together these used 5.0 vCPU-minutes."]}}], "notes_on_the_results": {"notes": ["Aligned by the mean electrostatic potential, HSE06's valence-band top lies 1.18 eV below r²SCAN's, and its conduction-band bottom 0.56 eV above r²SCAN's, whose gap is 6.64 eV with the supercell's settings. The chemical potentials are bounded by the crystal's competing phases, calculated in our DFT code with r²SCAN at 0 K. Any lower form of its own formula is ignored.", "p-type limit: 0.76 eV, counted from the valence-band top into the gap. With the Fermi level there, interstitial Li (+) costs nothing. This is in the growth that favours p-type doping most, with chemical potentials, counted from the elements at 0 K, of −7.41 eV for Li, −13.30 eV for As and 0.00 eV for F, in equilibrium with F₂ and solid AsF₅ from the Materials Project.", "In that growth, with the Fermi level at the valence-band top, the formation energies, in the order in which the donors would pin it, are −0.76 eV for interstitial Li (+), −0.59 eV for the AsF₆ vacancy (+), −0.50 eV for the F vacancy (+), −1.12 eV for As on Li (4+), −0.43 eV for F on As (2+), −0.32 eV for Li on F (2+), −0.58 eV for F on As (4+), −0.39 eV for F on As (3+, spin 1/2), −0.08 eV for interstitial F (+), 0.34 eV for F on As (+, spin 1/2), 1.64 eV for As on Li (3+, spin 1/2), 4.86 eV for interstitial As (5+), 2.03 eV for F on Li (2+, spin 1), 4.94 eV for interstitial As (4+, spin 1/2), 1.38 eV for F on Li (+, spin 1/2), 2.77 eV for As on Li (2+), 5.67 eV for As on F (4+), 4.51 eV for interstitial As (3+), 7.54 eV for As on F (3+, spin 1/2), 3.77 eV for Li on F (+, spin 1/2), 7.62 eV for interstitial As (2+, spin 1/2), 8.60 eV for As on F (2+), 7.73 eV for As on Li (+, spin 1/2) and 13.87 eV for As on F (+, spin 1/2). Where a defect costs more at a greater charge, by these energies it never takes that charge with the Fermi level in the gap. For a lower form of interstitial As (5+) there is only a rough estimate from PBEsol, by which it would pin the Fermi level later. Interstitial Li (+) has 6 F at 1.95 to 2.20 Å.", "n-type limit: 1.91 eV, counted from the conduction-band bottom into the gap. With the Fermi level there, the Li vacancy (−) costs nothing. This is in the growth that favours n-type doping most, with chemical potentials, counted from the elements at 0 K, of −3.70 eV for Li, −1.16 eV for As and −2.64 eV for F, in equilibrium with solid LiF from the Materials Project and solid AsF₃ from the Materials Project.", "In that growth, with the Fermi level at the conduction-band bottom, the formation energies, in the order in which the acceptors would pin it, are −1.91 eV for the Li vacancy (−), −1.03 eV for the F vacancy (−), −3.19 eV for Li on As (4−), −3.34 eV for the As vacancy (5−), −0.80 eV for Li on F (2−), −1.48 eV for the As vacancy (4−, spin 1/2), −0.62 eV for As on F (2−), −0.72 eV for Li on F (3−, spin 1/2), −0.66 eV for As on F (3−, spin 1/2), −0.56 eV for Li on F (4−), −0.14 eV for F on Li (4−, spin 1), −0.10 eV for Li on As (3−, spin 1/2), 0.10 eV for F on As (5−, spin 1/2), 1.44 eV for F on As (4−), 0.49 eV for interstitial F (−), 0.92 eV for Li on F (−, spin 1/2), 1.98 eV for F on Li (2−), 8.71 eV for F on As (6−, spin 1), 4.52 eV for F on As (3−, spin 1/2), 2.43 eV for As on F (−, spin 1/2), 2.54 eV for F on Li (−, spin 1/2) and 9.98 eV for F on As (2−, spin 1). Where a defect costs more at a greater charge, by these energies it never takes that charge with the Fermi level in the gap. For As on F (4−) there is only a rough estimate from PBEsol, by which it would pin the Fermi level later. Around the Li vacancy (−), its 6 nearest F (at first 2.02 Å away) move about 0.05 Å outwards.", "HSE06 often falls short in a gap this wide. DD-RSH-CAM, a hybrid whose exact exchange follows the crystal's screening in r²SCAN, puts the band edges 13.6 eV apart, by our DFT code and without spin–orbit coupling. With its edges in place of HSE06's, the same defects would give a p-type limit of 4.37 eV and an n-type limit of 3.47 eV. That can't be trusted across so large a difference, but the limits from HSE06 are probably too hopeful.", "F on Li (4+), F on Li (3+), F on As (5+), Li on F (4+), Li on F (3+), As on F (6+), As on F (5+) and As on Li (5+) are left out, since each doesn't hold that charge here, and takes electrons from the valence band or from distant atoms. Li on As (5−) is left out, since it doesn't hold that charge here, and gives electrons to the conduction band or to distant atoms. F on Li (3−) and F on As (−) are left out, since each gave no energy, so a limit may in truth lie deeper in the gap. Whether a defect holds a charge was tested only in PBEsol or r²SCAN, so a state that is left out might be held with the Fermi level between r²SCAN's band edge and HSE06's. The p-type limit lies beyond r²SCAN's own band edge, so such a state could pin the Fermi level sooner. One of the runs for F on As (2−, spin 1) gave no usable energy, so a cheaper form may have been missed. A hole or an electron in a wide orbital that is made of a band's own states is taken to move with that band's edge from r²SCAN to HSE06. The formation energies above include that change, which is 2.36 eV for F on Li (2+, spin 1) and 1.18 eV for F on Li (+, spin 1/2).", "A self-trapped hole in the perfect crystal, which isn't counted here, costs nothing with the Fermi level 1.85 eV above the valence-band top, so by this method it pins the Fermi level there first.", "A self-trapped electron in the perfect crystal, which isn't counted here, costs nothing with the Fermi level 1.91 eV below the conduction-band bottom, so by this method it pins the Fermi level there first."]}, "run_times": {"this_property": ["Our DFT code, r²SCAN single point (8 atoms, 100 k-points): 5 s on 4 vCPUs (Intel Xeon).", "Our DFT code, HSE06 single point with band energies (8 atoms, 4×4×4 k-mesh, bands at 2 k-points): 12 s on 16 vCPUs (Intel Xeon).", "Our DFT code, r²SCAN single point with band energies (8 atoms, 6×6×6 k-mesh, bands at 4 k-points): 7 s on 4 vCPUs (Intel Xeon).", "Our DFT code, r²SCAN DFPT Γ-point phonons, permittivity and Born charges with their ground state (8 atoms, 100 k-points, further k-points of its own for the field's response): 9 s on 16 vCPUs (AMD EPYC).", "pydefect, finite-size charge corrections, 138 runs: 2 to 3 s each on 4 vCPUs, summing to 5.8 min.", "Our DFT code, r²SCAN DFPT permittivity and Born charges with their ground state (8 atoms, 100 k-points, further k-points of its own for the field's response): 10 s on 4 vCPUs (AMD EPYC).", "Our DFT code, RPA@r²SCAN dielectric matrix at one q-point with its ground state (8 atoms, 9 k-points, 827 empty bands, 150 eV screening cutoff): 22 s on 4 vCPUs (Intel Xeon).", "Our DFT code, DD-RSH-CAM single point (8 atoms, 4×4×4 k-mesh): 17 s on 16 vCPUs (Intel Xeon).", "Our DFT code, DD-RSH-CAM's screened stand-in single point with band energies (8 atoms, 4×4×4 k-mesh, bands at 2 k-points): 18 s on 16 vCPUs (Intel Xeon).", "Its runs, timed or not, include those on the perfect crystal, and any on an element, but not those behind its hull of competing phases."]}}